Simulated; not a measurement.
{"material": "P6/mmm VB₂(10-11) on P6/mmm YSi₂(10-11)", "family": "joints between two conductors", "design": {"substrate": "YSi2 P6/mmm", "film": "VB2", "fit": 1}, "method": "One abrupt interface between two stoichiometric slabs in vacuum, at 0 K, with the film strained to the substrate. Each crystal was relaxed beforehand in r²SCAN+rVV10 in VASP. The learned potential PET-MAD ranked its faces and endings, and with D3 chose the arrangement, and but for a ferromagnet set the film's thinning and inner displacements and each slab's far face, which DFT holds as they are. r²SCAN+rVV10 in our DFT code (PAW, 480 eV, dipole correction) relaxed up to 6 Å on each side of the interface, and the same atoms of each slab alone, for up to three pairs of endings. The values are those of the pair with the highest work of separation less what its two cuts cost in the potential.", "check_against_measurements": {"summary": "The works were compared with published values for 30 pairs. The 6 pairs of solid elements, whose values rest on estimated surface energies, were 0.27 J/m² off (root mean square), but the 24 of a metal on a carbide, nitride or boride, mostly measured as liquid drops and then raised by 28% (the median by which the solid metals' calculated surface energies exceed their liquids' measured surface tensions), were 1.3 J/m² too high on average, and their differences hardly beat predicting none (1.15 against 1.26 J/m²). The work functions of 41 faces, nearly all of elements, were 0.31 eV off, and 0.11 eV too low on average. Works between other compounds, and the distance, are unchecked. About a fifth of the library was added after this comparison: most of its magnets, ordered alloys and semimetals, every crystal of over 24 atoms, and those with Pr, Nd or a noble gas.", "properties": {"work of separation": {"bar": "missed, with an error in a change of 1.18 J/m², against a bar of 0.45 and 1.44 for predicting no change", "least_change_taken_as_resolved": "1.45 J/m²"}, "contact potential": {"bar": "missed, with an error in a change of 0.41 eV, against a bar of 0.30 and 0.82 for predicting no change", "least_change_taken_as_resolved": "0.45 eV"}}}, "warnings": ["Nothing tests whether the two crystals would react, or whether this interface could be grown. Other faces, endings or oxygen contents can give very different values."], "substrate": {"formula": "YSi2", "space_group": "P6/mmm", "lattice_lengths_A": [4.067, 4.067, 3.975], "face": "(10-11)", "cells_in_the_ending": 1, "outer_planes_before_relaxing": "Si, Y at 0.4 Å, Si at 0.9 Å, Si at 2.6 Å", "bare_work_function_eV": 4.16}, "film": {"formula": "VB2", "space_group": "P6/mmm", "lattice_lengths_A": [2.986, 2.986, 3.008], "face": "(10-11)", "cells_in_the_ending": 1, "outer_planes_before_relaxing": "B, V at 0.3 Å, B at 0.7 Å, B at 2.0 Å", "bare_work_function_eV": 4.72}, "fit": "7 cells of VB₂(10-11) on 4 of YSi₂(10-11), with [10-1-2] along [1-210], in 86.4 Å² and 186 atoms; the film is strained by +2.5% and +1.7% in the plane and −0.5% along its normal", "values": {"work_of_separation_J_per_m2": 2.1, "shortest_distance_across_A": 2.08, "contact_potential_eV": 0.56}, "standard_errors": {}, "definitions": {"work_of_separation_J_per_m2": "The energy to part the interface into two relaxed slabs, with the film still strained.", "shortest_distance_across_A": "The shortest distance between an atom of the substrate and one of the film.", "contact_potential_eV": "The film's work function less the substrate's, on the bare faces that join."}, "search": ["the learned potential PET-MAD, with D3's dispersion, relaxed 32 placings, and has a work of separation of 2.30 J/m² for this one", "YSi₂ ends, before relaxing and in one cell of its face, in Si, Y at 0.4 Å, Si at 0.9 Å, Si at 2.6 Å", "VB₂ ends, before relaxing and in one cell of its face, in B, V at 0.3 Å, B at 0.7 Å, B at 2.0 Å"], "other_endings": [], "bonding": "shortest distance across 2.08 Å (B–Si, the film's atom first); contacts within 1.17 times their covalent radii and 0.7 Å of both atoms' shortest: B–Si 6.9 per nm² at 2.08–2.21 Å, V–Si 10.4 per nm² at 2.42–3.06 Å, B–Y 6.9 per nm² at 2.58–3.14 Å, V–Y 3.5 per nm² at 3.03–3.26 Å", "structure": {"cell_A": [[8.133, 0.0, 0.0], [4.067, 10.622, 0.0], [0.0, 0.0, 38.4]], "symbols": "Si Y Si Si Y Si Si Y Si Si Y Si Si Y Si Si Y Si Si Y Si Si Y Si Si Y Si Si Y Si Si Y Si Si Y Si Si Y Si Si Y Si Si Y Si Si Y Si Si Y Si Si Y Si Si Y Si Si Y Si B V B B V B B V B B V B B V B B V B B V B B V B B V B B V B B V B B V B B V B B V B B V B B V B B V B B V B B V B B V B B V B B V B B V B B V B B V B B V B B V B B V B B V B B V B B V B B V B B V B B V B B V B B V B B V B B V B B V B B V B B V B B V B", "substrate_atoms": 60, "positions_from_the_learned_potential_A": [[2.03, 3.54, 7.39], [4.06, 1.39, 8.1], [4.07, 4.45, 8.21], [2.03, 0.49, 10.16], [2.04, 3.59, 10.58], [4.07, 1.32, 11.01], [4.07, 2.91, 12.75], [2.03, 0.64, 13.19], [2.03, 3.68, 13.63], [2.02, 5.21, 15.36], [4.08, 2.98, 15.81], [2.0, 0.86, 16.43], [1.89, 1.9, 18.87], [12.03, 10.54, 18.46], [3.93, 3.07, 18.77], [4.07, 8.85, 7.39], [6.09, 6.7, 8.1], [6.1, 9.76, 8.21], [4.07, 5.81, 10.16], [4.07, 8.9, 10.58], [6.1, 6.63, 11.01], [6.1, 8.22, 12.75], [4.07, 5.95, 13.19], [4.07, 9.0, 13.63], [4.11, 10.6, 15.38], [6.13, 8.38, 15.83], [4.04, 6.09, 16.14], [4.05, 7.58, 17.86], [1.99, 5.12, 18.28], [5.94, 8.61, 18.97], [6.1, 3.54, 7.39], [8.13, 1.39, 8.1], [8.14, 4.45, 8.21], [6.1, 0.49, 10.16], [6.1, 3.59, 10.58], [8.14, 1.32, 11.01], [8.13, 2.91, 12.75], [6.1, 0.64, 13.19], [6.1, 3.68, 13.63], [6.09, 5.28, 15.35], [8.09, 2.97, 15.91], [6.09, 0.68, 16.24], [6.06, 2.18, 18.08], [8.22, 10.45, 18.36], [7.94, 3.31, 19.28], [8.13, 8.85, 7.39], [10.16, 6.7, 8.1], [10.17, 9.76, 8.21], [8.13, 5.81, 10.16], [8.14, 8.9, 10.58], [10.17, 6.63, 11.01], [10.17, 8.22, 12.75], [8.13, 5.95, 13.19], [8.13, 9.0, 13.63], [8.06, 10.61, 15.35], [10.13, 8.3, 15.8], [8.13, 6.02, 16.23], [8.03, 7.52, 17.99], [5.97, 5.39, 18.34], [10.13, 7.95, 19.06], [7.7, 1.72, 31.01], [1.98, 1.72, 30.61], [8.35, 3.24, 30.6], [1.31, 3.24, 29.12], [7.7, 1.72, 28.75], [1.88, 1.72, 28.46], [7.1, 3.24, 27.15], [1.27, 3.24, 26.84], [7.66, 1.72, 26.51], [0.68, 1.72, 25.21], [7.06, 3.23, 24.91], [1.24, 3.23, 24.57], [6.46, 1.71, 23.26], [8.78, 1.72, 22.93], [7.02, 3.22, 22.64], [8.2, 3.24, 21.37], [6.42, 1.72, 21.04], [8.76, 1.73, 20.61], [3.64, 3.24, 31.01], [6.05, 3.23, 30.61], [4.28, 4.75, 30.6], [5.38, 4.75, 29.12], [3.63, 3.24, 28.75], [5.95, 3.24, 28.46], [3.03, 4.75, 27.15], [5.34, 4.75, 26.84], [3.59, 3.24, 26.51], [4.75, 3.24, 25.21], [3.0, 4.75, 24.9], [5.31, 4.75, 24.58], [2.4, 3.24, 23.28], [4.71, 3.24, 22.97], [2.97, 4.77, 22.63], [4.1, 4.78, 21.24], [2.36, 3.26, 21.09], [4.69, 3.27, 20.65], [3.64, 6.27, 31.01], [6.05, 6.27, 30.61], [4.28, 7.79, 30.6], [5.38, 7.79, 29.12], [3.63, 6.27, 28.75], [5.95, 6.27, 28.46], [3.03, 7.79, 27.15], [5.34, 7.79, 26.84], [3.59, 6.27, 26.51], [4.75, 6.27, 25.21], [3.0, 7.79, 24.9], [5.31, 7.79, 24.58], [10.52, 6.28, 23.28], [4.72, 6.26, 22.98], [11.1, 7.8, 22.63], [4.09, 7.77, 21.27], [10.47, 6.32, 21.11], [4.71, 6.27, 20.72], [7.7, 4.75, 31.01], [1.98, 4.75, 30.61], [8.35, 6.27, 30.6], [9.45, 6.27, 29.12], [7.7, 4.75, 28.75], [1.88, 4.75, 28.46], [7.1, 6.27, 27.15], [9.4, 6.27, 26.84], [7.66, 4.75, 26.51], [8.81, 4.75, 25.21], [7.07, 6.27, 24.91], [9.38, 6.27, 24.58], [6.46, 4.75, 23.3], [8.79, 4.75, 22.97], [7.05, 6.26, 22.65], [8.14, 6.26, 21.21], [6.42, 4.73, 21.16], [8.77, 4.76, 20.65], [3.64, 9.3, 31.01], [6.05, 9.3, 30.61], [0.22, 0.2, 30.6], [1.31, 0.2, 29.12], [3.63, 9.31, 28.75], [5.95, 9.31, 28.46], [7.1, 0.2, 27.15], [1.27, 0.2, 26.84], [3.59, 9.31, 26.51], [4.75, 9.31, 25.21], [7.06, 0.2, 24.89], [1.24, 0.2, 24.56], [10.53, 9.31, 23.27], [4.72, 9.31, 22.94], [7.04, 0.21, 22.6], [8.15, 0.19, 21.17], [10.44, 9.31, 21.1], [4.68, 9.26, 20.64], [7.7, 7.79, 31.01], [10.12, 7.79, 30.61], [8.35, 9.31, 30.6], [9.45, 9.31, 29.12], [7.7, 7.79, 28.75], [10.02, 7.79, 28.46], [7.1, 9.31, 27.15], [9.4, 9.31, 26.84], [7.66, 7.79, 26.51], [8.81, 7.79, 25.21], [7.06, 9.31, 24.9], [9.38, 9.31, 24.57], [6.46, 7.79, 23.29], [8.78, 7.79, 22.99], [7.02, 9.3, 22.62], [8.13, 9.31, 21.22], [6.41, 7.73, 21.14], [8.72, 7.79, 20.73], [3.64, 0.2, 31.01], [6.05, 0.2, 30.61], [4.28, 1.72, 30.6], [5.38, 1.72, 29.12], [3.63, 0.2, 28.75], [5.95, 0.2, 28.46], [3.03, 1.72, 27.15], [5.34, 1.72, 26.84], [3.59, 0.2, 26.51], [4.75, 0.2, 25.21], [2.99, 1.72, 24.9], [5.31, 1.72, 24.57], [2.39, 0.2, 23.26], [4.71, 0.2, 22.98], [2.96, 1.72, 22.6], [4.12, 1.72, 21.25], [2.35, 0.21, 21.05], [4.7, 0.21, 20.81]], "relaxed_positions_A": [[2.03, 3.54, 7.39], [4.06, 1.39, 8.1], [4.07, 4.45, 8.21], [2.03, 0.49, 10.16], [2.04, 3.59, 10.58], [4.07, 1.32, 11.01], [4.07, 2.91, 12.75], [2.03, 0.64, 13.19], [2.03, 3.68, 13.63], [1.98, 5.23, 15.35], [4.06, 3.0, 15.76], [1.94, 1.02, 16.63], [1.94, 1.81, 19.05], [12.02, 10.54, 18.52], [3.87, 3.11, 18.83], [4.07, 8.85, 7.39], [6.09, 6.7, 8.1], [6.1, 9.76, 8.21], [4.07, 5.81, 10.16], [4.07, 8.9, 10.58], [6.1, 6.63, 11.01], [6.1, 8.22, 12.75], [4.07, 5.95, 13.19], [4.07, 9.0, 13.63], [4.12, 10.61, 15.41], [6.1, 8.35, 15.8], [4.0, 6.05, 16.19], [4.02, 7.59, 17.88], [1.9, 5.1, 18.28], [5.92, 8.6, 19.01], [6.1, 3.54, 7.39], [8.13, 1.39, 8.1], [8.14, 4.45, 8.21], [6.1, 0.49, 10.16], [6.1, 3.59, 10.58], [8.14, 1.32, 11.01], [8.13, 2.91, 12.75], [6.1, 0.64, 13.19], [6.1, 3.68, 13.63], [6.06, 5.31, 15.36], [8.04, 3.0, 15.79], [6.06, 0.69, 16.32], [6.0, 2.21, 18.14], [8.15, 10.48, 18.39], [7.85, 3.33, 19.35], [8.13, 8.85, 7.39], [10.16, 6.7, 8.1], [10.17, 9.76, 8.21], [8.13, 5.81, 10.16], [8.14, 8.9, 10.58], [10.17, 6.63, 11.01], [10.17, 8.22, 12.75], [8.13, 5.95, 13.19], [8.13, 9.0, 13.63], [8.03, 10.59, 15.38], [10.13, 8.27, 15.75], [8.08, 6.03, 16.25], [8.02, 7.5, 18.04], [5.95, 5.42, 18.32], [10.11, 7.92, 19.13], [7.75, 1.68, 31.11], [2.03, 1.68, 30.71], [8.39, 3.2, 30.7], [1.35, 3.2, 29.22], [7.74, 1.68, 28.85], [1.93, 1.68, 28.56], [7.14, 3.2, 27.25], [1.31, 3.2, 26.94], [7.7, 1.69, 26.61], [0.72, 1.68, 25.31], [7.1, 3.2, 25.0], [1.29, 3.2, 24.66], [6.51, 1.68, 23.35], [8.83, 1.68, 23.02], [7.07, 3.19, 22.72], [8.26, 3.21, 21.44], [6.47, 1.7, 21.12], [8.78, 1.69, 20.7], [3.68, 3.2, 31.11], [6.09, 3.2, 30.71], [4.33, 4.72, 30.7], [5.42, 4.72, 29.22], [3.67, 3.2, 28.85], [5.99, 3.2, 28.56], [3.07, 4.72, 27.25], [5.38, 4.72, 26.94], [3.63, 3.2, 26.61], [4.79, 3.2, 25.31], [3.04, 4.72, 25.0], [5.35, 4.72, 24.67], [2.45, 3.21, 23.37], [4.75, 3.2, 23.04], [3.02, 4.73, 22.7], [4.16, 4.75, 21.31], [2.43, 3.22, 21.18], [4.73, 3.22, 20.72], [3.68, 6.24, 31.11], [6.09, 6.24, 30.71], [4.33, 7.75, 30.7], [5.42, 7.75, 29.22], [3.67, 6.24, 28.85], [5.99, 6.24, 28.56], [3.07, 7.75, 27.25], [5.38, 7.75, 26.94], [3.63, 6.24, 26.61], [4.79, 6.24, 25.31], [3.04, 7.76, 24.99], [5.35, 7.76, 24.66], [10.58, 6.24, 23.37], [4.77, 6.23, 23.06], [11.14, 7.76, 22.71], [4.13, 7.73, 21.34], [10.52, 6.28, 21.19], [4.76, 6.24, 20.79], [7.75, 4.72, 31.11], [2.03, 4.72, 30.71], [8.39, 6.24, 30.7], [9.49, 6.24, 29.22], [7.74, 4.72, 28.85], [1.93, 4.72, 28.56], [7.14, 6.24, 27.25], [9.45, 6.24, 26.94], [7.7, 4.72, 26.61], [8.85, 4.72, 25.31], [7.11, 6.24, 25.01], [9.42, 6.24, 24.67], [6.51, 4.71, 23.37], [8.85, 4.71, 23.04], [7.09, 6.22, 22.71], [8.2, 6.22, 21.3], [6.47, 4.68, 21.22], [8.83, 4.72, 20.75], [3.68, 9.27, 31.11], [6.09, 9.27, 30.71], [0.26, 0.17, 30.7], [1.35, 0.17, 29.22], [3.67, 9.27, 28.85], [5.99, 9.27, 28.56], [7.14, 0.17, 27.25], [1.31, 0.17, 26.94], [3.63, 9.27, 26.61], [4.79, 9.27, 25.31], [7.11, 0.17, 24.99], [1.29, 0.17, 24.66], [10.57, 9.28, 23.36], [4.76, 9.28, 23.02], [7.08, 0.17, 22.67], [8.19, 0.15, 21.27], [10.49, 9.25, 21.17], [4.72, 9.23, 20.72], [7.75, 7.75, 31.11], [10.16, 7.75, 30.71], [8.39, 9.27, 30.7], [9.49, 9.27, 29.22], [7.74, 7.75, 28.85], [10.06, 7.75, 28.56], [7.14, 9.27, 27.25], [9.45, 9.27, 26.94], [7.7, 7.76, 26.61], [8.85, 7.75, 25.31], [7.1, 9.28, 25.0], [9.42, 9.27, 24.66], [6.51, 7.75, 23.37], [8.82, 7.76, 23.06], [7.07, 9.27, 22.69], [8.18, 9.28, 21.3], [6.46, 7.71, 21.2], [8.77, 7.75, 20.82], [3.68, 0.17, 31.11], [6.09, 0.17, 30.71], [4.33, 1.68, 30.7], [5.42, 1.68, 29.22], [3.67, 0.17, 28.85], [5.99, 0.17, 28.56], [3.07, 1.68, 27.25], [5.38, 1.68, 26.94], [3.63, 0.17, 26.61], [4.79, 0.17, 25.31], [3.04, 1.68, 24.99], [5.35, 1.69, 24.66], [2.43, 0.17, 23.35], [4.76, 0.17, 23.06], [3.01, 1.69, 22.7], [4.17, 1.69, 21.35], [2.39, 0.18, 21.16], [4.75, 0.18, 20.87]], "largest_force_eV_per_A": 0.078}, "run_times": ["structure search with the learned potential PET-MAD and D3 (186 atoms): 333 s on 16 vCPUs (AMD EPYC).", "r²SCAN+rVV10 relaxation of a slab in our DFT code, 3 runs (60 to 186 atoms): 53 to 255 s each on 16 vCPUs (AMD EPYC).", "r²SCAN+rVV10 single point of a slab in our DFT code, 3 runs (60 to 186 atoms): 35 to 203 s each on 16 vCPUs (AMD EPYC)."]}